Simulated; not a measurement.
{"formula": "K6Co2O5", "space_group": "P4_2/mnm", "property": "effective masses", "method": {"name": "r²SCAN+U without spin–orbit coupling or phonons, as the bare bands' conductivity masses, averaged over each edge's carriers at 300 K", "program": "The DFT code and BoltzTraP2 26.3.1"}, "notes": ["A carrier's mass is the harmonic mean over directions.", "The distance to the next band is the least at one k-point, among the states within 0.1 eV of the edge.", "The masses are averaged over magnetic domains.", "The moments are held in their order, which a real crystal may have lost at 300 K. Another order, even of nearly the same energy, can halve or double a heavy mass.", "Values are capped at 50 mₑ. A heavier mass is only rough, and the interpolation's noise can make it far too light.", "These masses can depend strongly on the U, and with the same U two codes differed by a quarter in one of our tests. Real carriers in such a crystal may hop as small polarons, which are left out.", "The remaining notes are on the crystal's structure and ground state.", "In our tests on oxides, the gap in r²SCAN with a U missed measured ones by 0.5 eV on average, and was about as often too wide as too narrow.", "r²SCAN+U can choose the wrong magnetic order, or give one to a crystal that really has none."], "caution": "Some of these results are doubtful; see the notes after them.", "values": {"electron_mass_mₑ": 0.63, "electron_masses_by_direction_mₑ": {"in the ab plane": 0.64, "along c": 0.61}, "electron_density_of_states_mass_mₑ": 0.62, "effective_density_of_conduction_states_at_300_K_per_cm3": 1.2e+19, "conduction_bottom_at": "Γ", "distance_to_the_next_conduction_band_of_its_spin_eV": 0.64, "hole_mass_mₑ": "over 50", "hole_masses_by_direction_mₑ": {"in the ab plane": "over 50", "along c": "over 50"}, "hole_density_of_states_mass_mₑ": 30, "effective_density_of_valence_states_at_300_K_per_cm3": 4.1e+21, "valence_top_at": "X", "distance_to_the_next_valence_band_of_its_spin_eV": 0.0}, "structure": {"cell": {"a": 6.545, "c": 11.919}, "sites": [["K", "4d", 0, 0.5, 0.25], ["K", "4e", 0, 0, 0.2182], ["K", "4f", 0.3204, 0.3204, 0], ["Co", "4g", 0.2076, 0.7924, 0], ["O", "2a", 0, 0, 0], ["O", "8j", 0.2094, 0.2094, 0.3617]], "relaxed_in": "r²SCAN+U (U = 2.3 eV on Co)", "starting_structure": "a measured one from the Crystallography Open Database"}, "ground_state": {"method": "r²SCAN+U", "program": "dft", "energy_above_hull_meV_per_atom": 0, "magnetic_order": "antiferromagnetic"}, "notes_on_the_results": {"notes": ["Holes, whose edge lies at X: 250 mₑ in the ab plane and 310 along c, with a harmonic mean of 270. Their density-of-states mass, with all bands and valleys, is 29.9 mₑ. At the edge's own wavevector, the next band of its spin lies 0.03 eV lower. Among the states within 0.1 eV of the edge, that vertical distance falls to zero."], "on_the_method": {"known_error": "We have no test on magnets or on bands as narrow as its holes', whose masses depend strongly on the functional and the U, and whose real carriers often hop as small polarons."}}, "run_times": {"this_property": ["r²SCAN+U single point with band energies, 5 runs (26 atoms, 72 k-points, spin-polarised): from 61 s (bands at 27 k-points) to 4.7 min (bands at 320 k-points) on 16 vCPUs (AMD EPYC), summing to 13 min.", "BoltzTraP2, band interpolation and Boltzmann transport (26 atoms, 12 bands, 166 irreducible k-points): 6 s on 4 vCPUs (AMD EPYC).", "Together these used 3.4 vCPU-hours."]}}